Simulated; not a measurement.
{"fragment": "SiClI2", "formula": "SiClI2", "face": "tetragonal MoSi₂(110)", "about": "Part of a network of reactions for the thermal atomic layer deposition of MoSi2 on itself. The slab was cut from the crystal at rev-vdW-DF2's lattice (a = 3.215, c = 7.867 Å), and is 6.8 Å thick, with its lowest 50% of atoms held and Mo and Si outermost. In rev-vdW-DF2 its surface energy is 8% above that of the lowest face that was tried, (112), at chemical potentials midway between those of the film's equilibria with its two neighbouring solids. In rev-vdW-DF2's tests of this slab with Cl, CO and an adatom, a finer k-mesh than the energies' moved an energy of adsorption by up to 0.005 eV (0.2%), a wider cell (where the site was the same) by 0.007 eV (0.3%), and more held layers by 0.04 eV (2.1%), where the percentages are of those energies' mean size. The film is taken to be this form of the crystal, though it may grow in another, or be amorphous.", "method": "Plane-wave PAW DFT. rev-vdW-DF2 made the structures and vibrations, from starts that learned potentials proposed, and r²SCAN+rVV10, optB88-vdW and RPBE are single points on those structures. optB88-vdW is close kin to rev-vdW-DF2, so their agreement shows little, and RPBE has no dispersion, so it binds large fragments too weakly. A star marks what is adsorbed. Each fragment is alone in its cell on a clean face, where a film that grows is crowded and rough. Energies are electronic, with no zero-point energy unless they say so. The slab is Mo28Si56, with its lowest 42 atoms held, in a cell of 1.25 nm² by 25 Å, with a dipole correction. Its k-mesh is 2×2 shifted for structures and 3×3 for energies, which are extrapolated from a Gaussian smearing of 0.2 eV. Each energy had a search for lower electronic states. rev-vdW-DF2's also tested for a magnet, and the other methods have spin only where it found one. Free molecules and solids were relaxed in rev-vdW-DF2 too, in cells and meshes of their own, and each method has one cutoff for them and the slab. Atoms count as bonded within 1.22 times the sum of their covalent radii plus 0.1 Å, and hollows of different stacking aren't told apart. Wavenumbers are with the slab held still, so by the reduced mass the stretch of a bond to one of its atoms is too low, by up to about half where that atom is much the lighter.", "search": "The learned potential PET-MAD relaxed 112 starts, which were made by docking it at random sites. It then tried 64 changes to the lowest. Another learned potential relaxed 144 more starts. DFT relaxed 3 of the proposed structures.", "known_errors": ["Against 9 binding energies of H, O and small molecules on Ru, Rh and Ir, derived from measurements, the mean absolute error was 0.33 eV (29% of the mean size) in rev-vdW-DF2, 0.49 (43%) in r²SCAN+rVV10, 0.33 (29%) in optB88-vdW and 0.29 (25%) in RPBE. In rev-vdW-DF2, all of them were too strong. RPBE's error is mostly that of NH₃ and two alkanes, which it binds too weakly or not at all. In rev-vdW-DF2, 7 differences between them of over 0.2 eV (0.61 on average) were 25% off, and 100% had the right sign. So rev-vdW-DF2 missed our pass mark (0.2 eV and 25%, with differences under 50% off and 85% right in sign). Trends between faces are barely tested. No measured case had a halogen, a precursor or a large ligand, or was on Mo or a compound.", "A random 75 early fragments were searched again, about three times as hard and from another seed. In rev-vdW-DF2 that found a state over 0.1 eV lower (3% of a mean formation energy) in 6 of them, by at most 0.8 eV. The larger ones among them had had about 50 to 65 starts on PET-MAD, where later ones have 112."], "first_starts_that_became_something_else_on_PET-MAD": {"SiClI* + I*": 7, "SiCl* + 2 I*": 5, "SiI* + Cl* + I*": 4}, "formation_energy_eV": {"reaction": "HCl(g) + SiH4(g) + 2 HI(g) → SiClI2* + 3.5 H2(g)", "rev-vdW-DF2": -4.94, "r²SCAN+rVV10": -4.89, "optB88-vdW": -4.93, "RPBE": -3.35, "range": "1.59 eV, 35% of their mean size (0.05 eV without RPBE)", "signs": "agree"}, "in_rev-vdW-DF2": {"bonded": "Si to 1 Mo and 1 Si; I to 1 Mo (×2)", "bonds_to_the_slab_Å": {"Si2–Mo(s)": [2.47], "Si2–Si(s)": [2.83], "I3–Mo(s)": [2.87], "I4–Mo(s)": [2.86]}, "own_bonds_Å": {"Cl1–Si2": 2.09, "Si2–I3": 2.85, "Si2–I4": 2.81}, "bader_charge_e": -0.49, "bader_charges_e": {"Cl1": -0.73, "Si2": 0.92, "I3": -0.34, "I4": -0.34}, "work_function_eV": {"clean": 4.45, "with_it": 4.84}, "d_band_centre_of_the_bonded_atoms_when_clean_eV": -0.11, "largest_move_of_a_slab_atom_Å": 0.18, "wavenumbers_cm-1": "36 50 52 75 79 92 104 106 146 166 231 497", "poses_and_their_eV_above_it_on_the_structures_mesh": [["Si to 1 Mo and 1 Si; I to 1 Mo (×2)", 0.0], ["Si to 1 Mo and 1 Si; I to 1 Mo (×2)", 0.02], ["Cl to 1 Mo; Si to 1 Si; I to 1 Mo (×2)", 0.53]], "structure_Å": "Cl1 0.00 0.00 4.13; Si2 -0.53 -0.64 2.21; I3 -3.33 -0.92 2.69; I4 -0.37 -3.40 2.69; Si(s) -1.62 -1.76 -0.16; Mo(s) 0.07 0.18 -0.04; Mo(s) -4.12 -1.21 -0.05; Mo(s) -0.70 -4.16 -0.05"}, "run_times": ["a search for a fragment's poses with the learned potential PET-MAD (88 atoms): 398 s on 16 vCPUs (AMD EPYC).", "relaxations with a learned potential, and not DFT (88 atoms): 17 s on one shared H100.", "rev-vdW-DF2 relaxation of a slab, 4 runs (84 to 88 atoms): 23 to 77 s each on 16 vCPUs (AMD EPYC, Intel Xeon).", "rev-vdW-DF2 single point on a slab, with a search for lower electronic states, 3 runs (84 to 88 atoms): 23 to 490 s each on 16 vCPUs (AMD EPYC, Intel Xeon).", "r²SCAN+rVV10 single point on a slab, with a search for lower electronic states, 2 runs (84 to 88 atoms): 89 to 616 s each on 16 vCPUs (AMD EPYC, Intel Xeon).", "optB88-vdW single point on a slab, with a search for lower electronic states, 2 runs (84 to 88 atoms): 30 to 34 s each on 16 vCPUs (AMD EPYC).", "RPBE single point on a slab, with a search for lower electronic states, 2 runs (84 to 88 atoms): 37 to 53 s each on 16 vCPUs (AMD EPYC, Intel Xeon).", "rev-vdW-DF2 force constants of an adsorbate by finite differences in the DFT code (88 atoms): 274 s on 16 vCPUs (AMD EPYC)."]}